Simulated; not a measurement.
{"formula": "CaCuBi", "space_group": "P6_3/mmc", "property": "vacancy", "of": {"defect": "Bi vacancy", "charge": 0}, "method": {"name": "r²SCAN+rVV10 supercell, relaxed in a fixed cell", "program": "dft", "known_error": "In 25 pure metals the vacancy's energy was 0.3 eV from the measured one on average and up to 1.1 eV off; no alloy or metallic compound was checked, and of magnetic compounds only two oxides, whose O vacancies were 0.3 and 0.9 eV too high."}, "notes": ["It is in a supercell of 48 atoms that repeats every 11.4 Å.", "In the compound the chemical potential of Bi is at most its element's, and wherever it is lower, the vacancy costs less by as much.", "The values leave out spin–orbit coupling."], "caution": "Some of these results are doubtful; see the notes after them.", "structure": {"cell": {"a": 4.538, "c": 8.198}, "sites": [["Ca", "2a", 0, 0, 0], ["Cu", "2c", "1/3", "2/3", 0.25], ["Bi", "2d", "1/3", "2/3", 0.75]], "relaxed_in": "r²SCAN+rVV10", "starting_structure": "a calculated one from the Materials Project"}, "values": {"formation_energy_with_its_atom_put_in_its_element_eV": 3.47, "the_same_with_no_atom_moved_eV": 3.66, "element_as": "rhombohedral Bi (space group R-3m)", "change_of_net_moment_muB": 0.0}, "ground_state": {"method": "r²SCAN+rVV10", "program": "dft", "energy_above_hull_meV_per_atom": 53, "magnetic_order": "none"}, "notes_on_the_results": {"notes": ["Relaxing moves the nearest atoms: 3 Cu by 0.28 Å inwards on average.", "A learned potential (PET-OMat) finds the crystal itself ready to distort, which may be its own error, so DFT started from the undistorted crystal. Other minima weren't looked for, and one may be lower.", "The remaining notes are on the crystal's structure and ground state.", "The ground state's bands, in r²SCAN+rVV10, touch or overlap only slightly, and that functional can close a real gap.", "Spin–orbit coupling takes the ground state's density of states at the Fermi level from 0.03 to 0.06 per eV per atom."]}, "run_times": {"this_property": ["The learned potential PET-OMat, relaxations of a supercell with a vacancy (47 atoms, 1 defect position): 41 s on 16 vCPUs (AMD EPYC).", "r²SCAN+rVV10 relaxation in a fixed cell, 2 runs (16 k-points): 30 s (48 atoms, 4 steps) and 52 s (47 atoms, 6 steps) on 16 vCPUs.", "r²SCAN+rVV10 single point, 4 runs (47 atoms): from 16 s (16 k-points) to 1.9 min (5×5×5 k-mesh) on 16 vCPUs, summing to 4.1 min.", "r²SCAN+rVV10 single point, 2 runs (6 atoms): 8 s (128 k-points) and 26 s (1,000 k-points) on 4 vCPUs (Intel Xeon).", "Together these used 1.7 vCPU-hours.", "Its runs, timed or not, include those on the perfect crystal, but not any shared ones behind its element's energy."]}}